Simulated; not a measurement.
{"formula": "ScCu3Ge2", "space_group": "C2/m", "property": "electric field gradients and quadrupole couplings", "method": {"name": "r²SCAN", "program": "dft", "known_error": "In our tests on 74 crystals, 83 quadrupole couplings of various elements lay typically 10% from the measured ones, and within 25% four times in five, though small ones can be far off."}, "notes": ["The gradients are for atoms at rest. Vzz is the tensor's principal value of largest size. A coupling is the size of eQVzz/h, for the isotope's tabulated quadrupole moment Q (Stone, IAEA, INDC(NDS)-0833, 2021). A site's number counts its element's sites in the structure's order."], "caution": "Some of these results are doubtful; see the notes after them.", "structure": {"cell": {"a": 14.861, "b": 3.956, "c": 6.373, "beta": 109.87}, "sites": [["Sc", "4i", 0.1196, 0, 0.1696], ["Cu", "4i", 0.0718, 0, 0.6778], ["Cu", "4i", 0.3069, 0, 0.0979], ["Cu", "4i", 0.3619, 0, 0.5084], ["Ge", "4i", 0.2354, 0, 0.6939], ["Ge", "4i", 0.483, 0, 0.1858]], "relaxed_in": "r²SCAN", "starting_structure": "a calculated one from the Alexandria database"}, "values": {"sites": {"Sc": {"Vzz_1e21_V_per_m2": 1.13, "asymmetry": 0.13, "isotope": "45Sc", "quadrupole_coupling_size_MHz": 6.03, "highest_NQR_line_MHz": 1.29}, "Cu1": {"Vzz_1e21_V_per_m2": 1.76, "asymmetry": 0.15, "Vzz_axis": "towards a neighbouring Cu", "isotope": "63Cu", "quadrupole_coupling_size_MHz": 9.35, "highest_NQR_line_MHz": 4.69}, "Cu2": {"Vzz_1e21_V_per_m2": -0.64, "asymmetry": 0.3, "Vzz_axis": "at 22° to its shortest bond (to Ge)", "isotope": "63Cu", "quadrupole_coupling_size_MHz": 3.41, "highest_NQR_line_MHz": 1.73}, "Cu3": {"Vzz_1e21_V_per_m2": -2.5, "asymmetry": 0.16, "Vzz_axis": "towards a neighbouring Cu", "isotope": "63Cu", "quadrupole_coupling_size_MHz": 13.3, "highest_NQR_line_MHz": 6.66}, "Ge1": {"Vzz_1e21_V_per_m2": -6.11, "asymmetry": 0.87, "isotope": "73Ge", "quadrupole_coupling_size_MHz": 28.9, "highest_NQR_line_MHz": 4.51}, "Ge2": {"Vzz_1e21_V_per_m2": 10.6, "asymmetry": 0.05, "isotope": "73Ge", "quadrupole_coupling_size_MHz": 50.2, "highest_NQR_line_MHz": 8.36}}}, "ground_state": {"method": "r²SCAN", "program": "dft", "energy_above_hull_meV_per_atom": 55, "magnetic_order": "none"}, "notes_on_the_results": {"notes": ["By Löwdin's projections, Cu1's d orbitals hold 9.74 electrons, and dxy + dx²−y² − (dxz + dyz)/2 − dz² is −0.05, with z along the axis of Vzz; Cu2's d orbitals hold 9.72 electrons, and dxy + dx²−y² − (dxz + dyz)/2 − dz² is 0.00, with z along the axis of Vzz; Cu3's d orbitals hold 9.72 electrons, and dxy + dx²−y² − (dxz + dyz)/2 − dz² is +0.01, with z along the axis of Vzz. These counts move charge from anions to cations, so they compare only between sites with like neighbours, and to about 0.03 electron. A positive imbalance makes Vzz more positive, but uneven p orbitals, which aren't counted, often outweigh it.", "At Sc, Ge1 and Ge2, a coarser mesh of k-points may change the gradient by up to a quarter, or by 0.04 × 10²¹ V/m² where it is small.", "Where the asymmetry is near 1, Vzz's sign and axis say little."]}, "run_times": {"this_property": ["r²SCAN single point with electric field gradients, 2 runs (12 atoms): 16 s (512 k-points) and 44 s (1,250 k-points) on 16 vCPUs (AMD EPYC).", "r²SCAN single point (12 atoms, 512 k-points): 25 s on 16 vCPUs (AMD EPYC).", "Together these used 23 vCPU-minutes."]}}